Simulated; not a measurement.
{"material": "amorphous SiO₂/largely crystalline HfO₂ with an oxide layer of 75% Li and 25% Mo", "family": "dipole layers between amorphous silica and largely crystalline hafnia", "design": {"dopant": "Mo", "codopant": "Li", "share": 75}, "added_cations_1e14_per_cm2": {"Li": 5.44, "Mo": 1.81}, "method": "Learned potentials made this structure. NEP89 quenched the two films, and PET-MAD relaxed them, and then, with every mass set to 25 u, melted the middle of the stack at 5000 K, held it at 3200 K for 4.5 ps, cooled it to 1400 K in 9 ps and then to 100 K, and relaxed it. r²SCAN at 500 eV (PAW, Γ point, dipole correction) then relaxed it for up to 12 steps, towards 0.12 eV/Å. Atoms tagged 0 stayed where the potentials put them, and those tagged 2 moved as one body. The undoped stacks' and crystalline oxides' values were calculated beforehand in the DFT code, with the same PAW files. A threshold shift is the vacuum step of a blank, which is the same stack with a layer of HfO₂, less this stack's.", "check_against_measurements": "This method missed its check: for six elements, differences between mean shifts were 0.32 V off, where 0.25 was allowed and predicting no change gives 0.44. That supports a large change's direction, and not its size. The other quantities are unchecked. No measured shift was compared for Li. No measured shift was compared for Mo.", "limits": "There is no silicon channel, gate metal or fixed charge, and the layer was put at the interface by hand. The potentials have no explicit long-range electrostatics. PET-MAD's energies favour large dipoles more than r²SCAN's do, so it probably exaggerates differences between layers. The slab's free faces can set its gap. The melt's height is fixed by an assumed volume for each oxide, which the added thickness mostly repeats.", "note": "This is one small glass. Its step scatters from glass to glass by 0.6 to 1.2 V, depending on the layer, so only the mean of many is a prediction. A state's shares are as the DFT code divides it among the atoms, and another division would give other shares.", "zero_of_the_shifts": "The blank only adds HfO₂ to HfO₂, which should shift nothing, yet its vacuum step lies 0.26 ± 0.05 V from that of the stack with no layer, for an unknown cause. So the zero of these shifts is unsure by about that much, and those from the blank were mostly more negative than the measured ones.", "threshold_shift_of_all_cells_V": {"mean": -0.818, "standard_error": 0.082, "cells": 128, "mean_from_the_stack_with_no_layer": -0.553}, "r2SCAN": {"vacuum_step_hafnia_less_silica_eV": 0.544, "slab_gap_eV": 2.799, "highest_filled_state_shares": {"O": 0.94, "Si": 0.0, "Hf": 0.05, "Li": 0.0, "Mo": 0.0}, "lowest_empty_state_shares": {"O": 0.4, "Si": 0.0, "Hf": 0.04, "Li": 0.0, "Mo": 0.55}, "threshold_shift_V": -1.959, "largest_force_left_eV_per_angstrom": 0.087, "dopants": {"Li": {"effective_coordination_number": 2.84, "oxygen_bond_angstrom": 1.956, "share_of_its_oxygens_on_Si": 0.43, "share_of_its_oxygens_on_Hf": 0.57}, "Mo": {"effective_coordination_number": 3.9, "oxygen_bond_angstrom": 1.764, "share_of_its_oxygens_on_Si": 0.0, "share_of_its_oxygens_on_Hf": 0.62}}, "Si_O_Si_bridges": 46, "oxygens_on_one_Si": 4, "O_O_bonds": 0}, "structure_from_the_learned_potentials": {"cell_angstrom": [10.5, 10.5, 28.0], "elements": "O O O O O Si Si O Si Si Si O Si Si O O O Si O Si Si O O Si Si Si O O O O O Si O O O O O O O O Si O O O Si O O O O O O O O Si O O O Si Si O Si Si Si O Si O Si O O O O O Hf O O O Hf O Hf O O O O O O O Hf O O O Hf Hf O O O O Hf O O O O O O Hf Hf O Hf O Hf O O Hf O O Hf Hf O O Hf O Hf O Hf O Hf O Hf O O Hf O Hf O O Hf O O O O O O O Hf Hf Li Li O O O O O O O Mo O Li Mo Li Li O Li", "tags": "10101100000011110010110100110001001100111010000101011100101101001011011021122222121211221221222121211111111222211122211221121112221212122121121111111111111111111", "positions_angstrom": [[9.805, 7.42, 10.57], [6.463, 9.793, 5.118], [8.243, 5.902, 12.069], [7.145, 3.904, 5.499], [4.039, 5.606, 14.78], [9.309, 0.797, 8.868], [5.062, 9.721, 5.956], [4.737, 3.018, 6.042], [2.286, 0.317, 6.036], [1.471, 7.931, 7.305], [6.609, 5.971, 8.392], [3.157, 4.156, 7.772], [2.056, 5.627, 11.698], [9.598, 5.906, 11.159], [1.176, 8.093, 8.867], [3.034, 4.641, 12.514], [5.326, 6.929, 8.017], [5.747, 4.28, 6.234], [2.464, 7.109, 12.231], [3.699, 2.698, 7.232], [0.214, 8.66, 10.025], [5.31, 3.11, 10.565], [3.79, 0.089, 5.4], [4.418, 4.831, 13.394], [8.681, 3.822, 6.067], [6.807, 9.943, 8.386], [9.792, 9.939, 9.616], [4.054, 8.504, 10.67], [4.597, 8.189, 5.847], [6.177, 4.528, 7.785], [0.676, 4.201, 8.411], [4.043, 2.29, 10.119], [8.748, 3.639, 7.687], [8.982, 10.395, 5.179], [0.448, 5.441, 11.942], [6.677, 5.885, 9.987], [1.889, 9.407, 6.748], [8.011, 6.479, 7.671], [9.734, 2.189, 9.595], [7.642, 0.807, 8.811], [2.165, 4.249, 9.059], [4.516, 2.015, 8.451], [5.593, 5.465, 12.423], [9.978, 0.842, 7.396], [9.97, 1.032, 5.78], [5.452, 10.163, 7.496], [8.366, 7.775, 5.356], [2.544, 2.945, 9.94], [2.732, 6.909, 7.053], [1.312, 9.16, 11.097], [0.962, 0.732, 5.172], [7.257, 1.185, 17.938], [3.681, 1.122, 11.218], [2.721, 8.589, 11.634], [9.45, 2.54, 5.42], [2.49, 1.681, 6.91], [6.46, 7.787, 11.817], [7.912, 9.303, 5.697], [5.607, 8.902, 11.029], [6.457, 9.109, 9.679], [9.066, 6.73, 6.411], [6.724, 6.22, 11.577], [4.341, 6.862, 6.707], [4.889, 5.607, 5.802], [4.193, 0.308, 12.547], [9.337, 5.275, 5.729], [9.751, 3.69, 8.961], [5.604, 10.183, 11.994], [0.046, 7.358, 6.741], [2.298, 5.514, 10.078], [9.271, 4.797, 10.019], [7.828, 9.237, 7.331], [9.66, 9.431, 21.342], [3.034, 2.363, 15.646], [5.029, 2.448, 19.287], [0.273, 0.681, 21.062], [6.992, 7.68, 22.433], [5.841, 2.431, 22.872], [4.401, 2.429, 21.352], [3.032, 9.422, 22.814], [5.333, 7.56, 17.364], [0.588, 5.931, 22.878], [5.008, 0.494, 16.543], [5.841, 5.934, 22.872], [3.16, 8.801, 16.393], [8.506, 7.736, 18.077], [6.993, 4.181, 22.438], [3.031, 5.925, 22.826], [1.73, 8.997, 18.858], [0.274, 4.179, 21.065], [9.658, 2.431, 21.344], [3.404, 7.862, 18.346], [2.995, 0.679, 20.867], [5.521, 4.179, 21.056], [3.032, 2.421, 22.831], [9.906, 9.7, 19.176], [9.659, 5.931, 21.341], [3.149, 0.871, 18.18], [0.589, 2.428, 22.882], [0.943, 0.44, 17.005], [8.391, 9.675, 15.951], [0.25, 7.568, 16.601], [9.132, 5.281, 15.981], [2.789, 0.346, 16.328], [1.279, 4.405, 18.914], [5.193, 3.78, 16.566], [5.422, 0.581, 18.565], [5.522, 7.677, 21.046], [4.404, 5.927, 21.351], [2.998, 7.667, 20.866], [8.28, 2.434, 22.81], [6.642, 7.34, 18.843], [6.749, 9.434, 18.879], [1.877, 6.492, 18.467], [1.741, 7.676, 22.451], [1.739, 4.176, 22.458], [8.249, 4.181, 20.853], [0.94, 4.243, 16.986], [5.287, 2.178, 15.332], [8.248, 0.685, 20.853], [6.989, 0.681, 22.435], [10.095, 5.757, 19.227], [0.148, 7.682, 18.659], [8.28, 9.431, 22.802], [2.736, 4.226, 16.137], [6.283, 8.002, 14.739], [8.337, 10.039, 17.893], [2.996, 4.168, 20.874], [0.59, 9.428, 22.879], [4.406, 9.427, 21.344], [4.368, 9.37, 19.286], [1.741, 0.677, 22.453], [9.534, 7.338, 14.124], [0.277, 7.681, 21.057], [5.239, 4.29, 18.519], [5.841, 9.431, 22.865], [8.281, 5.935, 22.805], [4.581, 6.129, 19.282], [8.251, 7.679, 20.85], [3.181, 4.226, 18.074], [0.619, 2.478, 19.252], [5.519, 0.681, 21.05], [7.985, 8.7, 14.363], [1.311, 0.568, 18.962], [6.344, 2.808, 9.039], [5.642, 6.529, 15.728], [5.072, 3.406, 13.706], [7.226, 1.879, 14.845], [3.134, 9.576, 12.835], [1.446, 5.694, 14.876], [6.938, 5.362, 18.441], [9.987, 1.9, 13.926], [8.264, 10.216, 13.059], [10.347, 6.34, 15.394], [7.903, 2.478, 12.15], [5.219, 8.97, 16.032], [8.396, 1.501, 13.501], [2.975, 7.321, 14.897], [6.177, 3.236, 12.128], [4.374, 0.883, 14.001], [8.692, 5.287, 17.938]]}, "structure_after_r2SCAN": {"cell_angstrom": [10.5, 10.5, 28.0], "elements": "O O O O O Si Si O Si Si Si O Si Si O O O Si O Si Si O O Si Si Si O O O O O Si O O O O O O O O Si O O O Si O O O O O O O O Si O O O Si Si O Si Si Si O Si O Si O O O O O Hf O O O Hf O Hf O O O O O O O Hf O O O Hf Hf O O O O Hf O O O O O O Hf Hf O Hf O Hf O O Hf O O Hf Hf O O Hf O Hf O Hf O Hf O Hf O O Hf O Hf O O Hf O O O O O O O Hf Hf Li Li O O O O O O O Mo O Li Mo Li Li O Li", "tags": "10101100000011110010110100110001001100111010000101011100101101001011011021122222121211221221222121211111111222211122211221121112221212122121121111111111111111111", "positions_angstrom": [[9.872, 7.44, 10.593], [6.463, 9.793, 5.118], [8.304, 5.921, 12.07], [7.145, 3.904, 5.499], [4.226, 5.706, 14.718], [9.317, 0.803, 8.874], [5.062, 9.721, 5.956], [4.737, 3.018, 6.042], [2.286, 0.317, 6.036], [1.471, 7.931, 7.305], [6.609, 5.971, 8.392], [3.157, 4.156, 7.772], [2.109, 5.642, 11.696], [9.66, 5.919, 11.168], [1.189, 8.112, 8.863], [3.112, 4.679, 12.504], [5.326, 6.929, 8.017], [5.747, 4.28, 6.234], [2.485, 7.144, 12.17], [3.699, 2.698, 7.232], [0.257, 8.691, 10.043], [5.259, 3.208, 10.514], [3.79, 0.089, 5.4], [4.523, 4.891, 13.342], [8.681, 3.822, 6.067], [6.807, 9.943, 8.386], [9.814, 9.95, 9.616], [4.114, 8.555, 10.697], [4.597, 8.189, 5.847], [6.177, 4.528, 7.785], [0.676, 4.201, 8.411], [4.034, 2.309, 10.123], [8.748, 3.639, 7.687], [8.982, 10.395, 5.179], [0.505, 5.426, 11.931], [6.745, 5.921, 9.973], [1.889, 9.407, 6.748], [8.011, 6.479, 7.671], [9.762, 2.194, 9.58], [7.654, 0.813, 8.786], [2.165, 4.237, 9.062], [4.516, 2.015, 8.451], [5.626, 5.567, 12.338], [9.978, 0.842, 7.396], [9.97, 1.032, 5.78], [5.452, 10.163, 7.496], [8.366, 7.775, 5.356], [2.518, 2.913, 9.92], [2.732, 6.909, 7.053], [1.376, 9.227, 11.073], [0.962, 0.732, 5.172], [7.697, 1.41, 17.784], [3.74, 1.149, 11.244], [2.768, 8.634, 11.64], [9.45, 2.54, 5.42], [2.49, 1.681, 6.91], [6.575, 7.854, 11.785], [7.912, 9.303, 5.697], [5.659, 8.96, 11.074], [6.462, 9.16, 9.695], [9.066, 6.73, 6.411], [6.806, 6.288, 11.557], [4.341, 6.862, 6.707], [4.889, 5.607, 5.802], [4.234, 0.356, 12.607], [9.337, 5.275, 5.729], [9.753, 3.7, 8.967], [5.652, 10.231, 12.052], [0.046, 7.358, 6.741], [2.334, 5.498, 10.068], [9.306, 4.828, 10.012], [7.828, 9.237, 7.331], [10.148, 9.634, 21.208], [3.457, 2.604, 15.649], [5.456, 2.663, 19.145], [0.761, 0.884, 20.929], [7.48, 7.884, 22.299], [6.328, 2.634, 22.738], [4.889, 2.632, 21.219], [3.52, 9.626, 22.681], [5.813, 7.732, 17.262], [1.076, 6.134, 22.744], [5.467, 0.672, 16.403], [6.329, 6.137, 22.738], [3.611, 8.961, 16.301], [8.978, 7.991, 17.927], [7.481, 4.385, 22.304], [3.519, 6.129, 22.692], [2.189, 9.172, 18.777], [0.762, 4.382, 20.932], [10.146, 2.634, 21.211], [3.872, 8.028, 18.28], [3.483, 0.882, 20.733], [6.009, 4.382, 20.922], [3.52, 2.624, 22.697], [10.37, 9.914, 19.028], [10.147, 6.134, 21.207], [3.622, 1.03, 18.031], [1.077, 2.631, 22.748], [1.406, 0.61, 16.87], [8.764, 9.894, 15.79], [0.675, 7.816, 16.412], [9.407, 5.573, 15.995], [3.241, 0.494, 16.167], [1.743, 4.6, 18.865], [5.854, 3.934, 16.47], [5.874, 0.786, 18.445], [6.01, 7.88, 20.913], [4.892, 6.13, 21.218], [3.486, 7.87, 20.733], [8.768, 2.638, 22.676], [7.164, 7.562, 18.72], [7.224, 9.664, 18.756], [2.31, 6.686, 18.216], [2.229, 7.879, 22.318], [2.227, 4.379, 22.324], [8.736, 4.384, 20.719], [1.21, 4.354, 16.986], [5.622, 2.386, 15.286], [8.736, 0.888, 20.719], [7.477, 0.885, 22.302], [10.566, 5.964, 19.11], [0.6, 7.885, 18.499], [8.768, 9.635, 22.669], [2.906, 4.419, 16.042], [6.636, 8.169, 14.624], [8.79, 10.274, 17.754], [3.484, 4.372, 20.74], [1.078, 9.632, 22.745], [4.893, 9.63, 21.21], [4.849, 9.562, 19.156], [2.229, 0.88, 22.32], [9.799, 7.52, 13.966], [0.764, 7.885, 20.924], [5.681, 4.503, 18.388], [6.329, 9.634, 22.732], [8.768, 6.138, 22.671], [4.982, 6.318, 19.156], [8.739, 7.882, 20.716], [3.608, 4.456, 17.874], [1.106, 2.665, 19.159], [6.007, 0.884, 20.917], [8.309, 8.91, 14.234], [1.799, 0.745, 18.828], [6.376, 2.802, 9.09], [6.064, 6.694, 15.644], [5.214, 3.474, 13.594], [7.475, 2.028, 14.487], [3.185, 9.6, 12.858], [1.602, 5.762, 14.754], [7.395, 5.568, 18.406], [10.14, 2.205, 13.348], [8.536, 10.329, 12.795], [10.602, 6.572, 15.291], [7.883, 2.485, 11.719], [5.63, 9.131, 15.957], [8.558, 1.644, 13.095], [3.279, 7.563, 14.992], [6.224, 3.285, 12.015], [4.396, 0.932, 14.065], [9.141, 5.178, 17.953]]}, "run_times": ["melt and quench of 2 cells with the learned potential PET-MAD, 64 runs (161 atoms): 2,026 to 5,312 s each on 4 vCPUs (AMD EPYC, Intel Xeon).", "r²SCAN relaxation, 128 runs (161 atoms): 101 to 1,311 s each on 16 vCPUs (AMD EPYC, Intel Xeon).", "HSE06 single point, 4 runs (161 atoms): 416 to 1,036 s each on 16 vCPUs (AMD EPYC, Intel Xeon)."]}